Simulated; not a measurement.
{"formula": "CsZn2HP2O8", "space_group": "Cmce", "property": "electronic permittivity and Born charges", "method": {"name": "HSE06 perturbation theory, with the ions held, on the structure from r²SCAN", "program": "dft", "known_error": "In our tests of HSE06 on 19 crystals without moments, the electronic permittivity was typically 2% from the measured one, and at worst 35% too low, but no tested crystal was molecular or hydrogen-bonded."}, "notes": ["The indices and the reflectance, at normal incidence, hold well below the gap and above the vibrations, and the polarisability is by Clausius and Mossotti's relation. A single permittivity is a mean over directions, and the single index and the reflectance follow from the mean electronic permittivity. The principal indices are listed lowest first, and the birefringence is their spread.", "Tensors have x along a and y in the plane of a and b, and a Born tensor is that of the atom at its site's listed position, with a row for each direction of the field. An element's sites are numbered in the structure's order.", "The remaining notes are on the crystal's structure and ground state.", "The gap in r²SCAN is typically 20 to 30% too narrow, by our tests."], "caution": "Some of these results are doubtful; see the notes after them.", "values": {"electronic_permittivity": 2.45, "refractive_index": 1.56, "principal_refractive_indices": [1.557, 1.559, 1.575], "birefringence": 0.019, "reflectance_below_the_gap": 0.048, "electronic_polarisability_Å3_per_formula_unit": 15.9, "electronic_permittivity_tensor": [[2.43, 0, 0], [0, 2.48, 0], [0, 0, 2.42]], "born_charges_e": [{"site": "Cs", "mean": 1.34, "tensor": [[1.37, 0, 0], [0, 1.36, -0.12], [0, -0.09, 1.28]]}, {"site": "Zn", "mean": 2.11, "tensor": [[2.17, 0, -0.18], [0, 1.89, 0], [0.19, 0, 2.26]]}, {"site": "H", "mean": 1.12, "tensor": [[0.35, 0, 0], [0, 2.09, -1.65], [0, -0.79, 0.91]]}, {"site": "P", "mean": 3.39, "tensor": [[3.28, 0, 0], [0, 3.64, -0.1], [0, 0.21, 3.26]]}, {"site": "O1", "mean": -1.75, "tensor": [[-1.0, 0, 0], [0, -2.84, -0.34], [0, -0.09, -1.41]]}, {"site": "O2", "mean": -1.75, "tensor": [[-1.67, 0, 0], [0, -1.72, -0.74], [0, -0.83, -1.84]]}, {"site": "O3", "mean": -1.62, "tensor": [[-1.82, -0.23, 0.6], [-0.24, -1.35, 0.34], [0.55, 0.31, -1.68]]}]}, "structure": {"cell": {"a": 6.572, "b": 15.94, "c": 7.806}, "sites": [["Cs", "4a", 0, 0, 0], ["Zn", "8e", 0.25, 0.2325, 0.25], ["H", "4b", 0.5, 0, 0], ["P", "8f", 0, 0.1426, 0.5416], ["O", "8f", 0, 0.0522, 0.611], ["O", "8f", 0, 0.203, 0.7016], ["O", "16g", 0.1946, 0.1585, 0.4397]], "relaxed_in": "r²SCAN", "starting_structure": "a calculated one from the Materials Project"}, "ground_state": {"method": "r²SCAN", "program": "dft", "energy_above_hull_meV_per_atom": 0, "magnetic_order": "none"}, "notes_on_the_results": {"notes": ["The structure's stability wasn't tested in HSE06. In r²SCAN a vibration at Γ is imaginary, at 471i cm⁻¹."]}, "run_times": {"this_property": ["HSE06 single point (28 atoms, 6 k-points): 15 s on 16 vCPUs (AMD EPYC).", "HSE06 DFPT permittivity and Born charges with their ground state (28 atoms, 6 k-points, further k-points of its own for the field's response): 60 s on 16 vCPUs (AMD EPYC).", "Together these used 20 vCPU-minutes."]}}